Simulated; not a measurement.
{"series": "Permittivity and gap: rutile TiO₂ with 2 M for Ti and 1 O vacancy in 8 formula units, in the lowest arrangement found, as a (110) film at −2% biaxial strain", "what_changes": "M", "about": "These values are gathered from the members' own records, and the series may have further members that aren't given here. A pair of members is compared in the methods that have both. The methods disagree on it if two put it in opposite orders, each by more than any stated margin, and it's otherwise too close to tell if one is within that margin. Signs are counted likewise. A percentage is null where the mean size is within the margin. Agreement between methods doesn't show that they're right.", "quantities": [{"quantity": "1000 over the static permittivity normal to the film", "methods_and_checks": ["DFT in VASP at 0 K, in small ordered cells, from structures that the learned potential PET-MAD proposed. Each functional has its own relaxations. A ferroelectric cell's permittivity is that of one frozen domain. So a dopant or strain that makes it more polar can lower it here, and yet raise it at room temperature, by bringing the Curie point nearer. No such permittivity has a check against measurements. Of the checks against measurements that bear on such cells, r²SCAN+rVV10 passed 1 and missed 4, as the members' records say. It missed the check of changes with doping and alloying. A doped cell is one arrangement in one shape of cell, either of which can decide the sign of a change. Undoped rutile TiO₂ is much too soft here. Its permittivity in r²SCAN+rVV10 is about 270 along a and 440 along c, against a measured 90 and 167 at room temperature, and 115 and 251 at 4 K (Samara and Peercy). So it probably turns polar too readily with strain or dopants. In PBEsol even the stress-free crystal distorts, by its vibration at (½, ½, ¼), which the real one doesn't."], "members": [{"member": "Al", "note": "As the cell repeats, its added Al atoms form endless sheets of sites under 4.7 Å apart. By formal charges, its ions' shifts give a polarisation in µC/cm² of 17 in r²SCAN+rVV10, 18.5 in PBEsol and 16.2 in the LDA.", "r²SCAN+rVV10": 42.2, "PBEsol": 44.3, "LDA": 39.9}, {"member": "Ga", "note": "As the cell repeats, its added Ga atoms form endless rows of sites under 4.7 Å apart. By formal charges, its ions' shifts give a polarisation in µC/cm² of 14.3 in r²SCAN+rVV10, 14.1 in PBEsol and 15.1 in the LDA. Its own record lists a doubt.", "r²SCAN+rVV10": 8.4, "PBEsol": 7.6, "LDA": 7.7}, {"member": "La", "note": "By formal charges, its ions' shifts give a polarisation in µC/cm² of 6.3 in r²SCAN+rVV10, 6.7 in PBEsol and 6.2 in the LDA. Its own record lists a doubt.", "r²SCAN+rVV10": 73.3, "PBEsol": 72.1, "LDA": 74.6}, {"member": "Sc", "note": "As the cell repeats, its added Sc atoms form endless sheets of sites under 4.7 Å apart. By formal charges, its ions' shifts give a polarisation in µC/cm² of 10.1 in r²SCAN+rVV10, 10.1 in PBEsol and 9.8 in the LDA. Its own record lists a doubt.", "r²SCAN+rVV10": 58.9, "PBEsol": 56.1, "LDA": 56.3}, {"member": "Y", "note": "As the cell repeats, its added Y atoms form endless sheets of sites under 4.7 Å apart. By formal charges, its ions' shifts give a polarisation in µC/cm² of 9.3 in r²SCAN+rVV10, 7.5 in PBEsol and 7.7 in the LDA. Its own record lists a doubt.", "r²SCAN+rVV10": 67.4, "PBEsol": 62.0, "LDA": 64.5}], "agreement": {"margin": 0.7, "all methods": {"on_each_member's_sign": {"agree": 5, "disagree": 0}, "on_each_pair's_order": {"agree": 10, "disagree": 0}}, "PBEsol against r²SCAN+rVV10": {"on_each_member's_sign": {"agree": 5, "disagree": 0}, "on_each_pair's_order": {"agree": 10, "disagree": 0}, "mean_difference": -1.62, "mean_absolute_difference_as_percent_of_the_mean_size": 4.9, "mean_absolute_difference_in_changes_between_members_as_percent_of_their_mean_size": 11.0}, "LDA against r²SCAN+rVV10": {"on_each_member's_sign": {"agree": 5, "disagree": 0}, "on_each_pair's_order": {"agree": 10, "disagree": 0}, "mean_difference": -1.44, "mean_absolute_difference_as_percent_of_the_mean_size": 3.9, "mean_absolute_difference_in_changes_between_members_as_percent_of_their_mean_size": 6.6}}}, {"quantity": "1000 over the mean static permittivity", "methods_and_checks": ["DFT in VASP at 0 K, in small ordered cells, from structures that the learned potential PET-MAD proposed. Each functional has its own relaxations. A ferroelectric cell's permittivity is that of one frozen domain. So a dopant or strain that makes it more polar can lower it here, and yet raise it at room temperature, by bringing the Curie point nearer. No such permittivity has a check against measurements. Of the checks against measurements that bear on such cells, r²SCAN+rVV10 passed 1 and missed 4, as the members' records say. It missed the check of changes with doping and alloying. A doped cell is one arrangement in one shape of cell, either of which can decide the sign of a change. Undoped rutile TiO₂ is much too soft here. Its permittivity in r²SCAN+rVV10 is about 270 along a and 440 along c, against a measured 90 and 167 at room temperature, and 115 and 251 at 4 K (Samara and Peercy). So it probably turns polar too readily with strain or dopants. In PBEsol even the stress-free crystal distorts, by its vibration at (½, ½, ¼), which the real one doesn't."], "members": [{"member": "Al", "note": "As the cell repeats, its added Al atoms form endless sheets of sites under 4.7 Å apart. By formal charges, its ions' shifts give a polarisation in µC/cm² of 17 in r²SCAN+rVV10, 18.5 in PBEsol and 16.2 in the LDA.", "r²SCAN+rVV10": 37.5, "PBEsol": 36.8, "LDA": 36.9}, {"member": "Ga", "note": "As the cell repeats, its added Ga atoms form endless rows of sites under 4.7 Å apart. By formal charges, its ions' shifts give a polarisation in µC/cm² of 14.3 in r²SCAN+rVV10, 14.1 in PBEsol and 15.1 in the LDA. Its own record lists a doubt.", "r²SCAN+rVV10": 15.5, "PBEsol": 14.2, "LDA": 14.7}, {"member": "La", "note": "By formal charges, its ions' shifts give a polarisation in µC/cm² of 6.3 in r²SCAN+rVV10, 6.7 in PBEsol and 6.2 in the LDA. Its own record lists a doubt.", "r²SCAN+rVV10": 43.2, "PBEsol": 40.5, "LDA": 42.3}, {"member": "Sc", "note": "As the cell repeats, its added Sc atoms form endless sheets of sites under 4.7 Å apart. By formal charges, its ions' shifts give a polarisation in µC/cm² of 10.1 in r²SCAN+rVV10, 10.1 in PBEsol and 9.8 in the LDA. Its own record lists a doubt.", "r²SCAN+rVV10": 36.5, "PBEsol": 34.9, "LDA": 36.3}, {"member": "Y", "note": "As the cell repeats, its added Y atoms form endless sheets of sites under 4.7 Å apart. By formal charges, its ions' shifts give a polarisation in µC/cm² of 9.3 in r²SCAN+rVV10, 7.5 in PBEsol and 7.7 in the LDA. In PBEsol a direction is too flat to resolve, so the value may be as low as 0. Its own record lists a doubt.", "r²SCAN+rVV10": 31.8, "PBEsol": 28.1, "LDA": 32.8}], "agreement": {"margin": 0.5, "all methods": {"on_each_member's_sign": {"agree": 5, "disagree": 0}, "on_each_pair's_order": {"agree": 10, "disagree": 0}}, "PBEsol against r²SCAN+rVV10": {"on_each_member's_sign": {"agree": 5, "disagree": 0}, "on_each_pair's_order": {"agree": 10, "disagree": 0}, "mean_difference": -2.0, "mean_absolute_difference_as_percent_of_the_mean_size": 6.1, "mean_absolute_difference_in_changes_between_members_as_percent_of_their_mean_size": 12.1}, "LDA against r²SCAN+rVV10": {"on_each_member's_sign": {"agree": 5, "disagree": 0}, "on_each_pair's_order": {"agree": 10, "disagree": 0}, "mean_difference": -0.3, "mean_absolute_difference_as_percent_of_the_mean_size": 2.1, "mean_absolute_difference_in_changes_between_members_as_percent_of_their_mean_size": 7.2}}}, {"quantity": "the permittivity between fields of ±1 MV/cm normal to the film", "methods_and_checks": ["DFT in VASP at 0 K, in small ordered cells, from structures that the learned potential PET-MAD proposed. Each functional has its own relaxations. Of the checks against measurements that bear on such cells, r²SCAN+rVV10 passed none and missed 1, as the members' records say. A doped cell is one arrangement in one shape of cell, either of which can decide the sign of a change."], "members": [{"member": "Al", "note": "As the cell repeats, its added Al atoms form endless sheets of sites under 4.7 Å apart.", "r²SCAN+rVV10": 23.7, "PBEsol": 22.5, "LDA": 25.0}, {"member": "Ga", "note": "As the cell repeats, its added Ga atoms form endless rows of sites under 4.7 Å apart. The field switches it in PBEsol. Its own record lists a doubt.", "r²SCAN+rVV10": 111.0, "PBEsol": 137.0, "LDA": 109.0}, {"member": "La", "note": "Its own record lists a doubt.", "r²SCAN+rVV10": 13.6, "PBEsol": 13.9, "LDA": 13.4}, {"member": "Sc", "note": "As the cell repeats, its added Sc atoms form endless sheets of sites under 4.7 Å apart. Its own record lists a doubt.", "r²SCAN+rVV10": 17.0, "PBEsol": 17.8, "LDA": 17.7}, {"member": "Y", "note": "As the cell repeats, its added Y atoms form endless sheets of sites under 4.7 Å apart. Its own record lists a doubt.", "r²SCAN+rVV10": 14.9, "PBEsol": 16.2, "LDA": 15.5}], "agreement": {"margin": 3.3, "all methods": {"on_each_member's_sign": {"agree": 5, "disagree": 0}, "on_each_pair's_order": {"agree": 8, "disagree": 0, "too_close_to_tell": 2}}, "PBEsol against r²SCAN+rVV10": {"on_each_member's_sign": {"agree": 5, "disagree": 0}, "on_each_pair's_order": {"agree": 8, "disagree": 0, "too_close_to_tell": 2}, "mean_difference": 5.44, "mean_absolute_difference_as_percent_of_the_mean_size": 16.4, "mean_absolute_difference_in_changes_between_members_as_percent_of_their_mean_size": 27.2}, "LDA against r²SCAN+rVV10": {"on_each_member's_sign": {"agree": 5, "disagree": 0}, "on_each_pair's_order": {"agree": 8, "disagree": 0, "too_close_to_tell": 2}, "mean_difference": 0.08, "mean_absolute_difference_as_percent_of_the_mean_size": 2.7, "mean_absolute_difference_in_changes_between_members_as_percent_of_their_mean_size": 3.7}}}, {"quantity": "the gap, in eV", "methods_and_checks": ["DFT in VASP at 0 K, in small ordered cells, from structures that the learned potential PET-MAD proposed. Each functional has its own relaxations, but for the hybrids and any G₀W₀, which are on the r²SCAN+rVV10 structures. Of the checks against measurements that bear on such cells, HSE06 passed 1 and missed none, as the members' records say. A doped cell is one arrangement in one shape of cell, either of which can decide the sign of a change."], "members": [{"member": "Al", "note": "As the cell repeats, its added Al atoms form endless sheets of sites under 4.7 Å apart.", "r²SCAN+rVV10": 2.59, "PBEsol": 2.19, "LDA": 2.15, "HSE06": 3.83, "dielectric-dependent hybrid": 3.86}, {"member": "Ga", "note": "As the cell repeats, its added Ga atoms form endless rows of sites under 4.7 Å apart. Its own record lists a doubt.", "r²SCAN+rVV10": 2.52, "PBEsol": 2.12, "LDA": 2.09, "HSE06": 3.79, "dielectric-dependent hybrid": 3.67}, {"member": "La", "note": "Its own record lists a doubt.", "r²SCAN+rVV10": 3.06, "PBEsol": 2.6, "LDA": 2.62, "HSE06": 4.32, "dielectric-dependent hybrid": 4.53}, {"member": "Sc", "note": "As the cell repeats, its added Sc atoms form endless sheets of sites under 4.7 Å apart. Its own record lists a doubt.", "r²SCAN+rVV10": 2.89, "PBEsol": 2.51, "LDA": 2.42, "HSE06": 4.14, "dielectric-dependent hybrid": 4.14}, {"member": "Y", "note": "As the cell repeats, its added Y atoms form endless sheets of sites under 4.7 Å apart. Its own record lists a doubt.", "r²SCAN+rVV10": 3.12, "PBEsol": 2.78, "LDA": 2.71, "HSE06": 4.35, "dielectric-dependent hybrid": 4.47}], "agreement": {"margin": 0.02, "all methods": {"on_each_member's_sign": {"agree": 5, "disagree": 0}, "on_each_pair's_order": {"agree": 9, "disagree": 1}}, "PBEsol against r²SCAN+rVV10": {"on_each_member's_sign": {"agree": 5, "disagree": 0}, "on_each_pair's_order": {"agree": 10, "disagree": 0}, "mean_difference": -0.396, "mean_absolute_difference_as_percent_of_the_mean_size": 14.0, "mean_absolute_difference_in_changes_between_members_as_percent_of_their_mean_size": 15.6}, "LDA against r²SCAN+rVV10": {"on_each_member's_sign": {"agree": 5, "disagree": 0}, "on_each_pair's_order": {"agree": 10, "disagree": 0}, "mean_difference": -0.438, "mean_absolute_difference_as_percent_of_the_mean_size": 15.4, "mean_absolute_difference_in_changes_between_members_as_percent_of_their_mean_size": 7.8}, "HSE06 against r²SCAN+rVV10": {"on_each_member's_sign": {"agree": 5, "disagree": 0}, "on_each_pair's_order": {"agree": 10, "disagree": 0}, "mean_difference": 1.25, "mean_absolute_difference_as_percent_of_the_mean_size": 44.1, "mean_absolute_difference_in_changes_between_members_as_percent_of_their_mean_size": 6.0}, "dielectric-dependent hybrid against r²SCAN+rVV10": {"on_each_member's_sign": {"agree": 5, "disagree": 0}, "on_each_pair's_order": {"agree": 9, "disagree": 1}, "mean_difference": 1.3, "mean_absolute_difference_as_percent_of_the_mean_size": 45.8, "mean_absolute_difference_in_changes_between_members_as_percent_of_their_mean_size": 44.3}}}]}